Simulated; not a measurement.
{"formula": "SrY2S4", "space_group": "Pnma", "property": "point defect", "of": {"defect": "Zr on Y's site", "site": ["Y", "4c", 0.0817, 0.25, 0.8994]}, "method": {"name": "HSE06 supercell at one k-point, with the atoms held where r²SCAN left them after a search in PBEsol, and corrected for its size", "program": "VASP 6.6.1, with our DFT code for the band gap and the permittivities, and pydefect 0.10.1 for the correction", "known_error": "Twenty donors' levels were 0.13 eV from measured ones on average, but the eight deeper than 0.1 eV were 0.3 off and the worst 1.2."}, "notes": ["Only the nearest neighbours are listed, so longer bonds may be left out.", "The remaining notes are on the crystal's structure and ground state.", "The gap in r²SCAN is typically 20 to 30% too narrow, by our tests."], "caution": "Some of these results are doubtful; see the notes after them.", "structure": {"cell": {"a": 12.039, "b": 3.992, "c": 14.347}, "sites": [["Sr", "4c", 0.2419, 0.25, 0.162], ["Y", "4c", 0.0666, 0.25, 0.3894], ["Y", "4c", 0.0817, 0.25, 0.8994], ["S", "4c", 0.0866, 0.25, 0.578], ["S", "4c", 0.2933, 0.25, 0.8257], ["S", "4c", 0.3707, 0.25, 0.5275], ["S", "4c", 0.4763, 0.25, 0.2842]], "relaxed_in": "r²SCAN", "starting_structure": "a calculated one from the Materials Project"}, "values": {"host_band_gap_eV": 2.76, "stable_charges": [1, 0], "further_charges_may_be_stable": true, "transition_levels": [{"charges": "+1/0", "above_valence_band_eV": null, "below_conduction_band_eV": null}]}, "ground_state": {"method": "r²SCAN", "program": "our DFT code", "energy_above_hull_meV_per_atom": 0, "magnetic_order": "none"}, "notes_on_the_results": {"notes": ["Charges from +1 to −1 were calculated, in a supercell of 84 atoms whose images lie 12.0 Å apart. There, at one mean-value k-point, away from Γ, VASP relaxed ten defect structures with PBEsol, and then, with r²SCAN, the best at each charge that the defect held. A relaxation stops, often at its first step in the second functional, once it is predicted to gain under 4 meV more in the first or 8 meV in the second, and that gain is counted. One that runs out of steps may have up to 50 meV left. The size correction (after Kumagai and Oba) uses a static permittivity of 14.5 to 17.0 by axis. Of two sites it is on the one that is lowest at a charge of +1, by 0.21 eV in PBEsol. Its other charges were started only there, and on another site its levels may differ.", "VASP then ran HSE06 on three of the defect's structures and on the perfect cell, with the atoms held. Those are the states that were stable in r²SCAN or might become so, and the hybrid hasn't tested any other charge. The valence-band top is the perfect cell's highest level, moved by r²SCAN's step from its k-point to the true top, and the gap of 2.8 eV is HSE06's by our DFT code.", "As the Fermi level rises through the gap, the defect's charge goes from +1 to 0. (+1/0) isn't settled: at a charge of 0, the study in r²SCAN, with self-interaction taken out, traps its electron, and the hybrid binds it less than that study does, and by under 0.6 eV if at all, on a structure from that study. It isn't known whether the defect can turn negative.", "Counting from the valence-band top, the study from r²SCAN's energies, in the same gap, has (+1/0) at 2.26 eV. That study's energy at a charge of 0 isn't plain r²SCAN's, whose self-interaction tends to spread a carrier. The trapped electron's energy is taken from its orbital, as calculated in the same structure without that carrier.", "At a charge of +1, it has 6 S at 2.54 to 2.65 Å, where Y had 6 S at 2.68 to 2.77 Å.", "With self-interaction taken out, the study in r²SCAN traps an electron 0.50 eV from the conduction-band bottom, at a charge of 0. Methods can differ by half an eV or more on such a carrier, even on one structure.", "Where Zr has a partly filled d or f shell, its levels are less sure, since its structures and spins are r²SCAN's, and a hybrid too can misplace such a shell. At a charge of −1 the extra electrons spread widely from each of the search's usual starting structures that settled in PBEsol, whose conduction band lies too low. So four distorted starting structures were relaxed again at a k-point where that band lies 0.55 eV higher. None gave a settled structure with those electrons localised in the gap. A DX centre isn't ruled out.", "These further numbers aren't settled. A state at a charge of 0 isn't counted, since a carrier is bound less than in r²SCAN with its self-interaction taken out. If it is counted, then by HSE06's own states, at +1 and 0, (+1/0) lies 0.28 eV below the conduction-band bottom.", "No starting structure put a second electron into the first one's distortion, so a state with two may lie lower than any here, which would deepen its level or add one.", "HSE06 often makes so wide a gap too narrow, by a few tenths of an eV or, in the widest, by over 2 eV, so levels may lie further from one edge or both than is given, and one just inside the true gap may be missed."]}, "run_times": {"this_property": ["Our DFT code, r²SCAN single point (28 atoms, 12 k-points): 19 s on 4 vCPUs (AMD EPYC).", "Our DFT code, HSE06 single point (28 atoms, 12 k-points): 1.8 min on 32 vCPUs (AMD EPYC).", "Our DFT code, r²SCAN single point with band energies (28 atoms, 32 k-points, bands at 4 k-points): 11 s on 16 vCPUs (AMD EPYC).", "Our DFT code, r²SCAN DFPT Γ-point phonons, permittivity and Born charges with their ground state (28 atoms, 24 k-points, further k-points of its own for the field's response): 2.8 min on 16 vCPUs (AMD EPYC).", "pydefect, finite-size charge corrections, 17 runs: 2 to 5 s each on 4 vCPUs, summing to 48 s.", "Its runs, timed or not, include those on the perfect crystal, and the semilocal search for the defect's structures."]}}